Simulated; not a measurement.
{"material": "amorphous Si₀.₇Ca₀.₃O₁.₇ on Si", "family": "amorphous insulators on silicon, germanium and other cubic channels", "design": {"channel": "Si", "host": "Si", "guest": "Ca", "share": 0.3, "nitrogen": 0}, "what": "one periodic stack of amorphous Si₀.₇Ca₀.₃O₁.₇ and Si(001), with two interfaces", "formula": "Ca14O96Si121", "method": "A stack is periodic, with two abrupt interfaces on Si(001), and has no native oxide, interlayer, hydrogen or fixed charge. The insulator has just enough extra anions to take the electrons of the faces' cut bonds. The insulator was melted and quenched between the faces by the learned potential PET-MAD, with every mass set to 25 u, under restraints that keep the channel whole, its back bonds free of anions, the anions apart and the film unpolarised. Then r²SCAN relaxed it for up to about eight steps at one k-point, with the channel's inner planes held, and lined up the two sides by the potentials at their atoms. The insulator's edges are medians over 6 cells of the glass alone, which PET-MAD quenched and r²SCAN relaxed. They are from PBE0 with 1/ε∞ of exact exchange, in one snapshot of PET-MAD's zero-point and 300 K vibrations. The channel's edges are HSE06's at r²SCAN's lattice, with the valence edge raised as spin–orbit coupling raises r²SCAN's. The code is our DFT code, but for the channel's lattice and spin–orbit shift and the glass's ε∞, which are VASP's.", "check_against_measurements": {"summary": "This method failed its check, against internal photoemission from one group on 12 channels and photoemission from seven groups on silicon. Between channels, a change in the insulator's conduction edge over the channel's valence edge was 0.68 eV off (root mean square), where 0.5 was allowed and predicting no change gives 0.70. A change of insulator was 0.69 eV off for electrons, against 0.64, and 0.87 for holes, against 0.92. Without silica, both were about twice as far off as predicting no change. Against internal photoemission, the conduction edges of insulators other than silica lay 0.5 eV too low on silicon, on average, and 0.5 eV too high on germanium. Barriers for holes were 0.7 eV too high on average, and Al₂O₃'s and HfO₂'s on silicon 0.9 to 2.3 eV too high. Nine of the alloy channels weren't compared, SiGe among them. The channel's gap, which the barrier for electrons subtracts, is unchecked, as are the density, the permittivity and the bonds.", "properties": {}}, "caveats": ["The potential feels no long-range field, and it sets where the ions near the interface end up, and so the interface's dipole. Melting eight pairs again in r²SCAN moved their mean barriers by up to 0.7 eV, and the standard errors leave that out.", "A stack has a gap if r²SCAN gives it over 0.3 eV at its one k-point. The others are averaged in, and the mean is unsound if they are the majority.", "By our own rule, a cell is partly crystallised if its cations' strongest Bragg peak is over half a perfect crystal's. Glassy ones have 0.15 to 0.4 of it, and some lie between.", "The hybrid's gaps of these glasses can miss those of real films by about 2 eV either way. Silica's is 9.9 eV against a measured 8.9 (Afanas'ev and Stesmans, 2000)."], "against_photoemission": "This very pair wasn't compared. In the check's SiO₂ on Si, the insulator's conduction edge over the channel's valence edge is 0.11 eV below the median of 3 series of measurements (whose values span 0.2 eV), and the barrier for holes is 1.13 eV above the median of 5 series of measurements (whose values span 0.5 eV). This design may miss by another amount.", "this_stack": {"electron_barrier_ev": 1.256, "hole_barrier_ev": 5.85, "r2scan_gap_at_one_k_point_ev": 0.87}, "mean_of_all_stacks": {"electron_barrier_ev": 2.419, "hole_barrier_ev": 4.687, "percent_with_a_gap": 100.0}, "partly_crystallised": false, "strongest_bragg_peak_of_the_cations": 0.192, "mean_atom_of_the_channel_faces": {"bonds_to_insulator_anions": 2.125, "bonds_to_insulator_cations": 0.0, "bonds_along_the_face": 0.0, "share_with_under_four_bonds": 0.0}, "largest_force_left_ev_angstrom": 0.117, "quench_ps": 14.1, "structure_from_learned_potential": {"lattice_angstrom": [[10.88, 0.0, 0.0], [0.0, 10.88, 0.0], [0.0, 0.0, 32.078]], "sites_fractional": [["Si", 0.992, 0.975, 0.4383], ["Si", 0.2626, 0.2896, 0.4179], ["Si", 0.9772, 0.4805, 0.4075], ["Si", 0.269, 0.7749, 0.4314], ["Si", 0.4736, 0.9832, 0.4218], ["Si", 0.7566, 0.2923, 0.4209], ["Si", 0.4854, 0.499, 0.4256], ["Si", 0.7141, 0.7072, 0.4282], ["Si", 0.1248, 0.3747, 0.3714], ["Si", 0.3629, 0.1255, 0.382], ["Si", 0.1151, 0.8675, 0.388], ["Si", 0.3681, 0.6305, 0.3846], ["Si", 0.6089, 0.3809, 0.3786], ["Si", 0.8663, 0.115, 0.3917], ["Si", 0.6229, 0.8685, 0.3855], ["Si", 0.8598, 0.6317, 0.378], ["Si", 0.9908, 0.236, 0.3402], ["Si", 0.2398, 0.995, 0.3414], ["Si", 0.9986, 0.7506, 0.3401], ["Si", 0.2538, 0.508, 0.3374], ["Si", 0.4943, 0.244, 0.3389], ["Si", 0.7488, 0.9971, 0.343], ["Si", 0.498, 0.7493, 0.3407], ["Si", 0.7431, 0.4979, 0.3373], ["Si", 0.125, 0.125, 0.2968], ["Si", 0.375, 0.375, 0.2968], ["Si", 0.125, 0.625, 0.2968], ["Si", 0.375, 0.875, 0.2968], ["Si", 0.625, 0.125, 0.2968], ["Si", 0.875, 0.375, 0.2968], ["Si", 0.625, 0.625, 0.2968], ["Si", 0.875, 0.875, 0.2968], ["Si", 0.0, 0.0, 0.2544], ["Si", 0.25, 0.25, 0.2544], ["Si", 0.0, 0.5, 0.2544], ["Si", 0.25, 0.75, 0.2544], ["Si", 0.5, 0.0, 0.2544], ["Si", 0.75, 0.25, 0.2544], ["Si", 0.5, 0.5, 0.2544], ["Si", 0.75, 0.75, 0.2544], ["Si", 0.125, 0.375, 0.212], ["Si", 0.375, 0.125, 0.212], ["Si", 0.125, 0.875, 0.212], ["Si", 0.375, 0.625, 0.212], ["Si", 0.625, 0.375, 0.212], ["Si", 0.875, 0.125, 0.212], ["Si", 0.625, 0.875, 0.212], ["Si", 0.875, 0.625, 0.212], ["Si", 0.0, 0.25, 0.1696], ["Si", 0.25, 0.0, 0.1696], ["Si", 0.0, 0.75, 0.1696], ["Si", 0.25, 0.5, 0.1696], ["Si", 0.5, 0.25, 0.1696], ["Si", 0.75, 0.0, 0.1696], ["Si", 0.5, 0.75, 0.1696], ["Si", 0.75, 0.5, 0.1696], ["Si", 0.125, 0.125, 0.1272], ["Si", 0.375, 0.375, 0.1272], ["Si", 0.125, 0.625, 0.1272], ["Si", 0.375, 0.875, 0.1272], ["Si", 0.625, 0.125, 0.1272], ["Si", 0.875, 0.375, 0.1272], ["Si", 0.625, 0.625, 0.1272], ["Si", 0.875, 0.875, 0.1272], ["Si", 0.006, 0.9985, 0.0856], ["Si", 0.2539, 0.2478, 0.083], ["Si", 0.0006, 0.5005, 0.0834], ["Si", 0.2512, 0.7469, 0.0847], ["Si", 0.5062, 0.9989, 0.0836], ["Si", 0.7546, 0.2507, 0.0831], ["Si", 0.5063, 0.497, 0.0851], ["Si", 0.7518, 0.7508, 0.0843], ["Si", 0.131, 0.3792, 0.0409], ["Si", 0.3875, 0.1266, 0.0399], ["Si", 0.1334, 0.8784, 0.0427], ["Si", 0.3831, 0.6248, 0.044], ["Si", 0.6434, 0.3894, 0.0407], ["Si", 0.8932, 0.13, 0.0429], ["Si", 0.6322, 0.8756, 0.04], ["Si", 0.8807, 0.632, 0.0412], ["Si", 0.022, 0.2455, 0.9969], ["Si", 0.2917, 0.9669, 0.0015], ["Si", 0.9923, 0.7754, 0.0], ["Si", 0.2845, 0.4823, 0.0011], ["Si", 0.4975, 0.2812, 0.0028], ["Si", 0.7896, 0.9848, 0.0036], ["Si", 0.5008, 0.745, 0.9991], ["Si", 0.7348, 0.5468, 0.9937], ["O", 0.9504, 0.6341, 0.6108], ["O", 0.279, 0.5142, 0.7271], ["O", 0.0314, 0.5362, 0.4507], ["O", 0.6629, 0.3527, 0.8876], ["O", 0.1799, 0.2734, 0.4603], ["O", 0.6187, 0.638, 0.9917], ["O", 0.9845, 0.1899, 0.7697], ["O", 0.7964, 0.5253, 0.9481], ["O", 0.5129, 0.2507, 0.6725], ["O", 0.5269, 0.1083, 0.5427], ["O", 0.9062, 0.106, 0.8536], ["Si", 0.8211, 0.317, 0.6618], ["Si", 0.5624, 0.7188, 0.6317], ["O", 0.2195, 0.6726, 0.5615], ["O", 0.6069, 0.4393, 0.5352], ["Si", 0.5098, 0.8062, 0.5488], ["O", 0.4152, 0.0645, 0.842], ["Si", 0.0206, 0.2165, 0.7226], ["O", 0.6307, 0.9825, 0.8133], ["Si", 0.481, 0.523, 0.5246], ["O", 0.7575, 0.0525, 0.9568], ["O", 0.482, 0.6324, 0.7482], ["O", 0.1247, 0.4418, 0.8155], ["O", 0.8288, 0.9109, 0.8918], ["O", 0.9332, 0.4089, 0.6412], ["Si", 0.716, 0.9643, 0.9186], ["O", 0.6993, 0.3233, 0.4682], ["Ca", 0.0137, 0.9508, 0.5913], ["O", 0.5651, 0.7731, 0.6802], ["O", 0.3071, 0.1129, 0.6742], ["O", 0.5418, 0.861, 0.7537], ["O", 0.5164, 0.6606, 0.5398], ["Si", 0.9511, 0.9755, 0.8729], ["Ca", 0.2677, 0.7301, 0.6394], ["O", 0.49, 0.8599, 0.8724], ["O", 0.373, 0.8815, 0.4383], ["O", 0.9431, 0.3163, 0.9624], ["O", 0.5289, 0.0498, 0.4632], ["O", 0.4548, 0.7281, 0.9484], ["O", 0.4684, 0.4687, 0.9202], ["Si", 0.3357, 0.5305, 0.9097], ["Ca", 0.7846, 0.1274, 0.7834], ["O", 0.9485, 0.2113, 0.4913], ["O", 0.7746, 0.2773, 0.542], ["O", 0.7973, 0.9213, 0.7566], ["O", 0.4451, 0.6317, 0.6318], ["O", 0.3705, 0.8539, 0.5394], ["O", 0.4555, 0.5142, 0.4766], ["O", 0.8976, 0.2357, 0.6957], ["Si", 0.5375, 0.3378, 0.913], ["O", 0.7652, 0.7305, 0.4766], ["Si", 0.5971, 0.0325, 0.5076], ["Si", 0.8437, 0.1525, 0.5227], ["O", 0.7401, 0.0716, 0.4998], ["O", 0.2479, 0.5258, 0.9521], ["O", 0.0523, 0.7189, 0.9585], ["Ca", 0.7528, 0.5384, 0.8774], ["O", 0.285, 0.7606, 0.7949], ["O", 0.3905, 0.2197, 0.6048], ["Ca", 0.0164, 0.2562, 0.5842], ["O", 0.6522, 0.2114, 0.7431], ["Si", 0.4104, 0.501, 0.7509], ["Si", 0.2101, 0.5222, 0.5554], ["Si", 0.1604, 0.0779, 0.9309], ["O", 0.7004, 0.7462, 0.8033], ["O", 0.0411, 0.0064, 0.9133], ["Si", 0.0095, 0.4968, 0.8468], ["Si", 0.1725, 0.0567, 0.6621], ["Ca", 0.9154, 0.7546, 0.7996], ["O", 0.8874, 0.8792, 0.9881], ["O", 0.0816, 0.0886, 0.7031], ["O", 0.882, 0.8478, 0.6372], ["O", 0.1201, 0.5452, 0.6696], ["O", 0.9269, 0.9006, 0.4787], ["Si", 0.9896, 0.541, 0.4981], ["Si", 0.1986, 0.4331, 0.6941], ["Si", 0.026, 0.5191, 0.6295], ["Si", 0.8382, 0.7409, 0.6061], ["O", 0.7091, 0.3852, 0.6871], ["O", 0.3324, 0.7868, 0.7132], ["Ca", 0.5976, 0.2443, 0.5903], ["O", 0.283, 0.2624, 0.8232], ["O", 0.8418, 0.798, 0.5572], ["Si", 0.2664, 0.4137, 0.8285], ["Ca", 0.4639, 0.6901, 0.8262], ["O", 0.1324, 0.4695, 0.5967], ["Ca", 0.1516, 0.7658, 0.8968], ["O", 0.1265, 0.1669, 0.9692], ["O", 0.1482, 0.9002, 0.5446], ["O", 0.3966, 0.8658, 0.0033], ["O", 0.8546, 0.4806, 0.5097], ["O", 0.3762, 0.3809, 0.4243], ["O", 0.6447, 0.8457, 0.9343], ["Si", 0.4847, 0.7627, 0.722], ["Si", 0.8744, 0.7843, 0.5058], ["O", 0.1191, 0.1209, 0.621], ["Si", 0.6727, 0.8708, 0.7798], ["O", 0.2183, 0.1429, 0.8882], ["O", 0.6005, 0.8857, 0.52], ["O", 0.3303, 0.6548, 0.8834], ["O", 0.9539, 0.3745, 0.8699], ["Si", 0.0984, 0.1805, 0.4883], ["O", 0.3518, 0.4769, 0.5485], ["O", 0.613, 0.6008, 0.4317], ["O", 0.1534, 0.1845, 0.5343], ["O", 0.1078, 0.3378, 0.717], ["O", 0.4398, 0.251, 0.8886], ["O", 0.4994, 0.3978, 0.7345], ["Si", 0.3738, 0.2348, 0.6535], ["Ca", 0.9528, 0.9047, 0.6999], ["Si", 0.7339, 0.3901, 0.5113], ["O", 0.9839, 0.6838, 0.5108], ["O", 0.9038, 0.5617, 0.8201], ["O", 0.2899, 0.3571, 0.6647], ["O", 0.0594, 0.5899, 0.8816], ["O", 0.2307, 0.743, 0.4807], ["O", 0.3772, 0.3673, 0.993], ["O", 0.2739, 0.4285, 0.8778], ["Ca", 0.8258, 0.2468, 0.9109], ["O", 0.8793, 0.3765, 0.4218], ["Ca", 0.0595, 0.2264, 0.832], ["O", 0.1017, 0.0522, 0.4618], ["Si", 0.2287, 0.7804, 0.7513], ["O", 0.0216, 0.8761, 0.8451], ["Si", 0.5982, 0.3053, 0.711], ["Ca", 0.3153, 0.0833, 0.5585], ["Si", 0.5397, 0.9904, 0.8538], ["Si", 0.543, 0.7612, 0.9101], ["O", 0.3728, 0.4841, 0.8009], ["O", 0.5943, 0.6548, 0.8813], ["Si", 0.3427, 0.1797, 0.8618], ["O", 0.909, 0.0913, 0.5611], ["O", 0.7053, 0.6801, 0.6187], ["O", 0.6273, 0.0518, 0.8896], ["O", 0.5333, 0.8319, 0.5985], ["Ca", 0.0112, 0.5141, 0.9459], ["O", 0.5626, 0.2632, 0.9565], ["O", 0.2573, 0.9802, 0.9498], ["O", 0.0882, 0.7931, 0.7411], ["O", 0.1082, 0.4803, 0.5214], ["O", 0.1588, 0.9094, 0.6555], ["Si", 0.2338, 0.7939, 0.5286], ["O", 0.7756, 0.2381, 0.6243]]}, "structure_after_r2scan": {"lattice_angstrom": [[10.88, 0.0, 0.0], [0.0, 10.88, 0.0], [0.0, 0.0, 32.078]], "sites_fractional": [["Si", 0.9917, 0.9726, 0.4379], ["Si", 0.2645, 0.2879, 0.4174], ["Si", 0.9774, 0.4782, 0.4078], ["Si", 0.2692, 0.7767, 0.43], ["Si", 0.4743, 0.9807, 0.4209], ["Si", 0.7589, 0.2889, 0.42], ["Si", 0.4854, 0.4972, 0.4248], ["Si", 0.7137, 0.7033, 0.4269], ["Si", 0.1256, 0.3746, 0.3718], ["Si", 0.3637, 0.124, 0.3821], ["Si", 0.114, 0.8669, 0.3876], ["Si", 0.3669, 0.6299, 0.3851], ["Si", 0.6104, 0.3786, 0.3786], ["Si", 0.8655, 0.1119, 0.3922], ["Si", 0.6221, 0.8656, 0.3853], ["Si", 0.8611, 0.6289, 0.3782], ["Si", 0.9913, 0.2359, 0.3404], ["Si", 0.2404, 0.9949, 0.341], ["Si", 0.9977, 0.7492, 0.3397], ["Si", 0.2537, 0.5079, 0.3373], ["Si", 0.4942, 0.2435, 0.3386], ["Si", 0.748, 0.995, 0.3427], ["Si", 0.4964, 0.7472, 0.3403], ["Si", 0.7429, 0.4967, 0.337], ["Si", 0.125, 0.125, 0.2968], ["Si", 0.375, 0.375, 0.2968], ["Si", 0.125, 0.625, 0.2968], ["Si", 0.375, 0.875, 0.2968], ["Si", 0.625, 0.125, 0.2968], ["Si", 0.875, 0.375, 0.2968], ["Si", 0.625, 0.625, 0.2968], ["Si", 0.875, 0.875, 0.2968], ["Si", 0.0, 0.0, 0.2544], ["Si", 0.25, 0.25, 0.2544], ["Si", 0.0, 0.5, 0.2544], ["Si", 0.25, 0.75, 0.2544], ["Si", 0.5, 0.0, 0.2544], ["Si", 0.75, 0.25, 0.2544], ["Si", 0.5, 0.5, 0.2544], ["Si", 0.75, 0.75, 0.2544], ["Si", 0.125, 0.375, 0.212], ["Si", 0.375, 0.125, 0.212], ["Si", 0.125, 0.875, 0.212], ["Si", 0.375, 0.625, 0.212], ["Si", 0.625, 0.375, 0.212], ["Si", 0.875, 0.125, 0.212], ["Si", 0.625, 0.875, 0.212], ["Si", 0.875, 0.625, 0.212], ["Si", 0.0, 0.25, 0.1696], ["Si", 0.25, 0.0, 0.1696], ["Si", 0.0, 0.75, 0.1696], ["Si", 0.25, 0.5, 0.1696], ["Si", 0.5, 0.25, 0.1696], ["Si", 0.75, 0.0, 0.1696], ["Si", 0.5, 0.75, 0.1696], ["Si", 0.75, 0.5, 0.1696], ["Si", 0.125, 0.125, 0.1272], ["Si", 0.375, 0.375, 0.1272], ["Si", 0.125, 0.625, 0.1272], ["Si", 0.375, 0.875, 0.1272], ["Si", 0.625, 0.125, 0.1272], ["Si", 0.875, 0.375, 0.1272], ["Si", 0.625, 0.625, 0.1272], ["Si", 0.875, 0.875, 0.1272], ["Si", 0.0055, 0.9988, 0.0856], ["Si", 0.2536, 0.2478, 0.0833], ["Si", 0.9998, 0.5, 0.0835], ["Si", 0.2502, 0.7475, 0.085], ["Si", 0.5049, 0.9989, 0.0838], ["Si", 0.7534, 0.2515, 0.0836], ["Si", 0.5048, 0.4976, 0.0854], ["Si", 0.7515, 0.751, 0.0847], ["Si", 0.1282, 0.3768, 0.0409], ["Si", 0.3851, 0.1263, 0.0398], ["Si", 0.1323, 0.8784, 0.0425], ["Si", 0.3802, 0.6243, 0.0442], ["Si", 0.6404, 0.3883, 0.0408], ["Si", 0.8883, 0.1283, 0.0431], ["Si", 0.6291, 0.8734, 0.0406], ["Si", 0.8783, 0.6302, 0.0414], ["Si", 0.0163, 0.2428, 0.9977], ["Si", 0.2921, 0.9656, 0.0019], ["Si", 0.9886, 0.7761, 0.0012], ["Si", 0.2822, 0.4804, 0.0021], ["Si", 0.4947, 0.2809, 0.0033], ["Si", 0.7852, 0.9821, 0.0043], ["Si", 0.499, 0.7422, 0.9993], ["Si", 0.73, 0.5438, 0.9952], ["O", 0.9467, 0.6268, 0.612], ["O", 0.2758, 0.4994, 0.7267], ["O", 0.0331, 0.5321, 0.4515], ["O", 0.654, 0.3487, 0.8867], ["O", 0.1789, 0.2717, 0.4596], ["O", 0.6174, 0.6386, 0.9901], ["O", 0.9741, 0.1785, 0.7694], ["O", 0.7896, 0.5163, 0.9492], ["O", 0.5039, 0.2434, 0.6763], ["O", 0.5258, 0.0995, 0.5419], ["O", 0.9019, 0.0964, 0.8542], ["Si", 0.8131, 0.3079, 0.6609], ["Si", 0.5592, 0.7125, 0.6305], ["O", 0.2155, 0.6686, 0.5599], ["O", 0.602, 0.4328, 0.5337], ["Si", 0.5106, 0.8005, 0.5478], ["O", 0.4053, 0.0631, 0.8415], ["Si", 0.0132, 0.2048, 0.7226], ["O", 0.6165, 0.9753, 0.813], ["Si", 0.478, 0.5195, 0.5235], ["O", 0.7491, 0.0495, 0.9571], ["O", 0.4734, 0.6268, 0.7474], ["O", 0.1154, 0.4411, 0.8167], ["O", 0.8188, 0.9056, 0.893], ["O", 0.9259, 0.3974, 0.6379], ["Si", 0.7055, 0.9617, 0.9191], ["O", 0.6986, 0.3148, 0.4676], ["Ca", 0.0101, 0.9455, 0.5906], ["O", 0.5603, 0.7631, 0.6795], ["O", 0.3006, 0.1032, 0.6757], ["O", 0.5299, 0.8589, 0.7512], ["O", 0.5176, 0.6542, 0.5407], ["Si", 0.9433, 0.9652, 0.8736], ["Ca", 0.2608, 0.7228, 0.6369], ["O", 0.475, 0.858, 0.8727], ["O", 0.373, 0.8826, 0.4399], ["O", 0.9363, 0.3157, 0.9638], ["O", 0.5355, 0.0472, 0.4618], ["O", 0.4451, 0.718, 0.9487], ["O", 0.4638, 0.4668, 0.9196], ["Si", 0.3304, 0.5289, 0.9106], ["Ca", 0.7765, 0.1199, 0.7874], ["O", 0.9521, 0.2107, 0.4941], ["O", 0.7715, 0.275, 0.5422], ["O", 0.7851, 0.9162, 0.757], ["O", 0.4395, 0.6284, 0.6301], ["O", 0.3706, 0.8467, 0.5392], ["O", 0.4503, 0.5196, 0.4758], ["O", 0.8951, 0.2298, 0.694], ["Si", 0.5302, 0.3345, 0.913], ["O", 0.7661, 0.7256, 0.4757], ["Si", 0.599, 0.0266, 0.5065], ["Si", 0.8441, 0.1512, 0.524], ["O", 0.7432, 0.0659, 0.5017], ["O", 0.2438, 0.5253, 0.953], ["O", 0.0467, 0.7181, 0.9593], ["Ca", 0.7427, 0.5365, 0.8808], ["O", 0.2784, 0.7582, 0.7926], ["O", 0.3901, 0.2046, 0.6064], ["Ca", 0.0296, 0.2535, 0.5811], ["O", 0.6519, 0.2045, 0.7442], ["Si", 0.4058, 0.4937, 0.7516], ["Si", 0.2071, 0.5186, 0.555], ["Si", 0.1538, 0.071, 0.9312], ["O", 0.6825, 0.739, 0.8012], ["O", 0.0415, 0.9897, 0.9124], ["Si", 0.9986, 0.4898, 0.8491], ["Si", 0.1667, 0.0482, 0.6622], ["Ca", 0.8976, 0.7461, 0.8004], ["O", 0.8832, 0.8783, 0.9877], ["O", 0.0734, 0.0763, 0.703], ["O", 0.8772, 0.8408, 0.6366], ["O", 0.1079, 0.5284, 0.6719], ["O", 0.9293, 0.8957, 0.4789], ["Si", 0.986, 0.5352, 0.4981], ["Si", 0.1928, 0.419, 0.6946], ["Si", 0.0203, 0.5097, 0.6299], ["Si", 0.8344, 0.7337, 0.6055], ["O", 0.7055, 0.3785, 0.6881], ["O", 0.3245, 0.7775, 0.7111], ["Ca", 0.5908, 0.241, 0.5873], ["O", 0.2734, 0.2606, 0.8236], ["O", 0.8396, 0.792, 0.5569], ["Si", 0.2569, 0.4117, 0.8295], ["Ca", 0.4546, 0.686, 0.8265], ["O", 0.1349, 0.4706, 0.5983], ["Ca", 0.1409, 0.7582, 0.8988], ["O", 0.1136, 0.1619, 0.9676], ["O", 0.1511, 0.8977, 0.5457], ["O", 0.4012, 0.869, 0.0009], ["O", 0.8501, 0.4767, 0.5093], ["O", 0.3811, 0.374, 0.4261], ["O", 0.6284, 0.8467, 0.9345], ["Si", 0.4764, 0.7556, 0.7206], ["Si", 0.8741, 0.7789, 0.5049], ["O", 0.1148, 0.1159, 0.6216], ["Si", 0.6583, 0.8663, 0.7789], ["O", 0.2091, 0.1387, 0.8882], ["O", 0.6003, 0.8793, 0.5187], ["O", 0.3229, 0.6519, 0.8831], ["O", 0.9438, 0.3624, 0.8685], ["Si", 0.1009, 0.1777, 0.4877], ["O", 0.3484, 0.4728, 0.5479], ["O", 0.6158, 0.5944, 0.4326], ["O", 0.1604, 0.1782, 0.5333], ["O", 0.1068, 0.3217, 0.7186], ["O", 0.4315, 0.2476, 0.8889], ["O", 0.5014, 0.3936, 0.7376], ["Si", 0.3699, 0.2234, 0.6548], ["Ca", 0.9398, 0.898, 0.7], ["Si", 0.7307, 0.3847, 0.5102], ["O", 0.9822, 0.6775, 0.5118], ["O", 0.8926, 0.5586, 0.8235], ["O", 0.2827, 0.3457, 0.6639], ["O", 0.0486, 0.5781, 0.8851], ["O", 0.2281, 0.7422, 0.4797], ["O", 0.3762, 0.3679, 0.9919], ["O", 0.2676, 0.4268, 0.8786], ["Ca", 0.8145, 0.2482, 0.9146], ["O", 0.881, 0.3743, 0.4239], ["Ca", 0.0508, 0.2205, 0.8322], ["O", 0.101, 0.0484, 0.4624], ["Si", 0.2206, 0.7744, 0.7491], ["O", 0.0065, 0.863, 0.8449], ["Si", 0.5955, 0.299, 0.7126], ["Ca", 0.3173, 0.0717, 0.557], ["Si", 0.5278, 0.9868, 0.8541], ["Si", 0.5294, 0.759, 0.9104], ["O", 0.3636, 0.4811, 0.8012], ["O", 0.5861, 0.6575, 0.8805], ["Si", 0.3333, 0.1776, 0.8622], ["O", 0.9094, 0.0934, 0.5632], ["O", 0.7024, 0.6709, 0.6185], ["O", 0.6189, 0.0484, 0.8887], ["O", 0.5361, 0.827, 0.5975], ["Ca", 0.0041, 0.514, 0.9515], ["O", 0.5588, 0.2614, 0.9564], ["O", 0.2556, 0.9803, 0.9504], ["O", 0.0806, 0.7844, 0.7384], ["O", 0.0998, 0.4708, 0.5238], ["O", 0.1548, 0.9017, 0.6539], ["Si", 0.2328, 0.7906, 0.5274], ["O", 0.7562, 0.2279, 0.6257]]}, "definitions": "The barrier for holes is the channel's valence edge less the insulator's, and that for electrons is the insulator's conduction edge less the channel's. By our own rule, the glass's valence edge passes over one filled level for every 20 anions, which in oxides usually puts it 0.2 to 0.7 eV under the highest, and with nitrogen can put it further. Its conduction edge passes over up to as many empty levels that are spread over fewer than ten atoms.", "run_times": ["r²SCAN and HSE06 on the channel's crystal in our DFT code (8 atoms): 26 s on 16 vCPUs (Intel Xeon).", "melt, quench and vibrations of the glass with PET-MAD, 6 runs (116 atoms): 2,373 to 3,043 s each on 4 vCPUs (AMD EPYC).", "r²SCAN relaxation of the glass in our DFT code, 6 runs (116 atoms): 282 to 1,093 s each on 16 vCPUs (AMD EPYC, Intel Xeon).", "levels of the glass in our DFT code, once with HSE06 and twice with dielectric-dependent PBE0, 6 runs (116 atoms): 269 to 482 s each on 16 vCPUs (AMD EPYC, Intel Xeon).", "melt and quench of the insulator on the channel with PET-MAD, 10 runs (231 atoms): 1,074 to 1,329 s each on 16 vCPUs (AMD EPYC).", "r²SCAN relaxation of the stack in our DFT code, 10 runs (231 atoms): 132 to 543 s each on 16 vCPUs (AMD EPYC, Intel Xeon)."]}